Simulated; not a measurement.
{"formula": "Zn5TeSe4", "space_group": "I-4m2", "property": "vacancy", "of": {"defect": "Te vacancy", "charge": 0}, "method": {"name": "r²SCAN supercell, relaxed in a fixed cell", "program": "dft", "known_error": "In 25 pure metals the vacancy's energy was 0.3 eV from the measured one on average and up to 1.1 eV off, and five vacancies other than O's in compounds with a gap were 0.2 to 1.1 eV too low; no alloy or metallic compound was checked, and of magnetic compounds only two oxides, whose O vacancies were 0.3 and 0.9 eV too high."}, "notes": ["It is in a supercell of 90 atoms that repeats every 12.2 Å.", "In the compound the chemical potential of Te is at most its element's, and wherever it is lower, the vacancy costs less by as much.", "Only the neutral defect was calculated, though in a crystal with a gap a charged one may cost less.", "The values leave out spin–orbit coupling.", "The remaining notes are on the crystal's structure and ground state.", "The gap in r²SCAN is typically 20 to 30% too narrow, by our tests.", "With spin–orbit coupling a gap in r²SCAN is usually too narrow, so it needn't be nearer the real one than the gap without."], "values": {"formation_energy_with_its_atom_put_in_its_element_eV": 3.01, "the_same_with_no_atom_moved_eV": 4.12, "element_as": "trigonal Te (space group P3_121)", "change_of_net_moment_muB": 0.0}, "structure": {"cell": {"a": 4.078, "c": 28.681}, "sites": [["Zn", "2a", 0, 0, 0], ["Zn", "4e", 0, 0, 0.1937], ["Zn", "4e", 0, 0, 0.4033], ["Te", "2c", 0, 0.5, 0.25], ["Se", "4f", 0, 0.5, 0.0483], ["Se", "4f", 0, 0.5, 0.6451]], "relaxed_in": "r²SCAN", "starting_structure": "a calculated one from the Materials Project"}, "ground_state": {"method": "r²SCAN", "program": "dft", "energy_above_hull_meV_per_atom": 15, "magnetic_order": "none"}, "notes_on_the_results": {"notes": ["Relaxing moves the nearest atoms: 4 Zn by between 0.68 Å inwards and 0.38 Å outwards. The only distance that shortens by 0.4 Å or more, to under 3.6 Å, is Zn–Zn, from 4.08 to 2.49 Å.", "The crystal's gap in r²SCAN is 1.58 eV, and the vacancy leaves no level deep in it, and no free electrons or holes. Its filled levels lie in the valence band or near it, so any electrons that it frees lie that low, which doesn't rule out a deep donor.", "A learned potential (PET-OMat) gave DFT its first guess. It also pushed the atoms around this vacancy to look for other minima, and the lowest that it reached in that way led DFT to the form that counts. Such a search can miss a still lower one. Also relaxed: the same site from its first guess, 0.43 eV higher (its largest move is Zn's 0.48 Å and its shortest new contact is Zn–Zn at 3.27 Å)."]}, "run_times": {"this_property": ["The learned potential PET-OMat, relaxations of a supercell with a vacancy (89 atoms, 1 defect position): 43 s on 16 vCPUs (Intel Xeon).", "r²SCAN relaxation in a fixed cell, 4 runs (9 k-points): from 37 s (89 atoms, 5 steps) to 1.9 min (90 atoms, 5 steps) on 16 vCPUs (AMD EPYC), summing to 4.1 min.", "r²SCAN single point, 8 runs (89 atoms, 9 k-points): from 37 s to 1.8 min (spin-polarised) on 16 vCPUs (AMD EPYC), summing to 10 min.", "r²SCAN single point (10 atoms, 81 k-points): 11 s on 4 vCPUs (Intel Xeon 6975P-C).", "Together these used 4.0 vCPU-hours.", "Its runs, timed or not, include those on the perfect crystal, but not any shared ones behind its element's energy."]}}